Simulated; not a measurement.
{"subject": "A step of wet etching: the Si–Si bond of Si(SiH₃)₃–SiH₃, attacked in water by HF₂⁻, with 3 further water molecules", "context": "The cluster is a free molecule that stands for one site of silicon, with no lattice to hold it. The etchant is met in buffered and dilute HF. Clusters and etchants are crossed systematically, so this needn't be a workable etch, and one step's rate isn't a film's etch rate.", "cluster_smiles": "[SiH3][Si:1]([SiH3])([SiH3])[SiH3:2]", "etchant_smiles": "[F-:3].F", "numbered_atoms": "1 is the centre, 2 leaves it, and 3 or an atom like it attacks. Protons on N, O, S and halogens are free to move, so the names are of the starting forms.", "total_charge": -1, "method": {"search": "A learned potential (OrbMol-v2), with a correction for the solvent that we fitted to DFT, searched at random for the complexes, intermediates and saddles, with protons passing directly or by way of the other molecules. It kept only paths on which the named etchant breaks the named bond, though a water may bind the centre too, and which leave the cluster's other bonds whole. So an attack by another of the molecules, on another bond or on a capping group may be faster. Most of that search ran on a quicker network that we taught to copy the potential, which then refined the lowest. All structures are closed shells, so no path by way of radicals, or of the solid's own electrons and holes, was searched.", "structures_and_vibrations": "B3LYP-D4 in PySCF, in a C-PCM continuum of water with SMD's radii (but at least 2 Å for metals), then converged the lowest candidates, followed each saddle downhill to both its ends by relaxations in short steps, and gave the vibrations, by differences of its forces. Its basis is def2-SVP on H to F, and def2-TZVP on heavier atoms without the main groups' f functions, with diffuse functions on N, chalcogens and halogens. Every structure, vibration and energy here is from DFT or beyond. ", "energies": "Final energies are single points by PySCF, in the def2-TZVPD basis with density fitting, in SMD's continuum of water at 25 °C, with SMD18's radii for Br and I and at least 2 Å for each metal. Elements past Kr have def2's scalar-relativistic core potentials, and there is no other relativity, no spin–orbit coupling and no counterpoise correction. The second continuum is C-PCM, with 1.2 times the van der Waals radii (1.32 Å for H, and at least 2.4 Å for metals) and no surface tensions. The values in a vacuum are on the same structures. There most ions with two or more negative charges don't bind their last electrons, which only the basis holds in. CCSD(T) is a composite estimate of its basis limit in a vacuum, with ωB97M-V's solvation energy added: Hartree–Fock in quadruple zeta, MP2's correlation extrapolated from triple and quadruple zeta (both by PySCF), and Psi4's DLPNO-CCSD(T) less its local MP2 in triple zeta, with its normal cut-offs, but for a tight one on pairs and looser ones on triples. The bases are jun-cc-pV(n+d)Z for H, B to F and Al to Cl, cc-pwCVnZ for the d block, and aug-cc-pwCVnZ less its highest diffuse shell for the heavier p block, with core potentials from Cu on. The d block's outer cores and the heavier p block's d shells are correlated, and other cores are frozen. On 14 small reactions of ours, the local approximation was 0.014 eV (0.6% of their mean size) from canonical CCSD(T) on average, and at most 0.04 eV (3%), and bound every complex a little too weakly.", "charges_and_bond_orders": "Charges, Wiberg's bond orders (both in intrinsic atomic orbitals) and frontier levels are ωB97M-V's in SMD. Atoms are numbered by their lines in that point's own structure, and angles are in degrees.", "free_energies": "A free energy adds to each method's energy the zero-point and thermal terms of a rigid rotor and harmonic oscillator, with Grimme's free-rotor entropy for soft modes, at 1 mol/L. Each state is the lowest arrangement that was found for it, with no symmetry number or entropy of conformers, so values are for one bond. Changes of conformer and of hydrogen bonds, the moves of protons away from an intermediate's centre or within the reactants' and products' complexes, and a metal's uptake of water are all taken to be fast.", "barriers_and_rates": "The barrier is the largest rise in free energy along the path, from the separate reactants, their complex, or any intermediate that is reached before that rise's top. B3LYP-D4, with estimated thermal terms, judges which minima off the path are so reached. But where such a minimum seemed deep enough to raise the barrier, and its way in lay within about 30 kJ/mol of that top, ωB97M-V at 25 °C settles it for all methods. Every method's barrier is along the path that is lowest by ωB97M-V, which needn't be its own lowest. Rates are Eyring's, with no tunnelling or recrossing. The continuum is that of pure water at 25 °C at every temperature, which is a rough stand-in for a hot or concentrated bath, and its own entropy is counted in the energy. Bringing molecules together costs a gas's entropy here, so a barrier from the separate reactants probably grows too fast with temperature, by roughly 15 kJ/mol in 100 K, and these rates give no reliable activation energy."}, "known_errors": "These calculations missed their check against measurements, in every method. On 31 measured rates of molecules in water, ωB97M-V's barriers are 13 kJ/mol (17%) off on average, which is over a hundredfold in rate. It orders 49 of 53 clearly different pairs of molecules' rates rightly, but its differences are about as far off as the measured ones are large. Against 19 etch rates of Si, Ge and their compounds, each taken as one site's barrier, it's 27 kJ/mol (30%) off, and orders only 16 of 21 clear pairs rightly, so it doesn't predict selectivities. Its 22 activation energies are 30 kJ/mol (51%) too low on average. No molecule tested an oxidation, fluoride's attack on Si, or any bond of Si or Ge but Si–O, and nothing tested HfO₂, ZrO₂, a low-k film or any III–V compound but AlN. For Si–Si and Si–H bonds, ωB97M-V's barriers are 4 kJ/mol (5%) off on average against five etch rates of silicon, in baths with no oxidant. In our own tests, three new searches in place of the one, with an earlier and less thorough way of following them up, moved 102 barriers by 4 kJ/mol (6%) on average, 13 of them by over 10, and by at most 26. Converging and vibrating the structures again in a triple-zeta basis on every atom moved 21 smaller cases' barriers by 1.2 kJ/mol (1.4%) on average, and by at most 4. The forces leave out the grid's response. Adding it, on a finer grid, moved 34 structures' free energies by 0.3 kJ/mol on average (0.4% of a typical barrier), and by at most 3.", "separate_reactants": {"about": "The zero of every level is the cluster alone at 1 mol/L, and the etchant together with its waters at 1 mol/L, each in the continuum. The etchant's waters are arranged as in a further search, for forms with fewer hydrogen bonds, whose softer vibrations lower the free energy. ", "cluster": {"centre": "Si2", "centre's_charge": -0.2, "centre's_neighbours": [{"atoms": "Si2–Si5", "group": "SiH₃, which leaves", "length_ang": 2.345, "bond_order": 0.99, "charge": 0.43}, {"atoms": "Si2–Si1", "group": "SiH₃", "length_ang": 2.344, "bond_order": 0.99, "charge": 0.43, "angle_from_the_leaving_atom": 109}, {"atoms": "Si2–Si3", "group": "SiH₃", "length_ang": 2.345, "bond_order": 0.99, "charge": 0.43, "angle_from_the_leaving_atom": 109}, {"atoms": "Si2–Si4", "group": "SiH₃", "length_ang": 2.344, "bond_order": 0.99, "charge": 0.43, "angle_from_the_leaving_atom": 109}], "highest_filled_eV": -9.749, "lowest_empty_eV": 0.969}, "etchant_with_its_waters": {"molecules": "HF₂⁻ + 3 H₂O", "highest_filled_eV": -11.33, "imaginary_modes_counted_as_real_per_cm": ["52i"]}}, "mechanism": "associative: the centre takes a new group, and the bond breaks afterwards", "lowest_path_found": [{"point": "the reactants' complex", "molecules": "Si₅H₁₂ + HF₂⁻ + 3 H₂O", "free_energy_at_25_C_kJ_per_mol": {"ωB97M-V": 40.6, "PBE0-D3(BJ)": 38.5, "r²SCAN-D4": 37.1, "LC-ωPBE-D3(BJ)": 41.4, "ωB97M-V in C-PCM": 41.9}, "energy_without_thermal_terms_by_ωB97M-V_kJ_per_mol": -24.0, "centre": "Si2", "centre's_charge": -0.2, "centre's_neighbours": [{"atoms": "Si2–Si5", "group": "SiH₃, which leaves", "length_ang": 2.345, "bond_order": 0.99, "charge": 0.42}, {"atoms": "Si2–Si1", "group": "SiH₃", "length_ang": 2.345, "bond_order": 0.99, "charge": 0.42, "angle_from_the_leaving_atom": 108}, {"atoms": "Si2–Si3", "group": "SiH₃", "length_ang": 2.345, "bond_order": 0.99, "charge": 0.42, "angle_from_the_leaving_atom": 108}, {"atoms": "Si2–Si4", "group": "SiH₃", "length_ang": 2.344, "bond_order": 0.99, "charge": 0.42, "angle_from_the_leaving_atom": 109}]}, {"point": "saddle 1", "what": "Between the two ends of its descents, Si2–F6 forms, H23 moves from O8 to F7 and H25 moves from F6 to O8.", "unstable_mode_per_cm": "67i", "that_mode_mostly_changes": ["Si2–F6"], "free_energy_at_25_C_kJ_per_mol": {"ωB97M-V": 83.6, "PBE0-D3(BJ)": 86.5, "r²SCAN-D4": 79.2, "LC-ωPBE-D3(BJ)": 94.0, "ωB97M-V in C-PCM": 81.0}, "energy_without_thermal_terms_by_ωB97M-V_kJ_per_mol": 12.0, "centre": "Si2", "centre's_charge": 0.11, "centre's_neighbours": [{"atoms": "Si2–Si5", "group": "SiH₃, which leaves", "length_ang": 2.338, "bond_order": 0.97, "charge": 0.4}, {"atoms": "Si2–Si1", "group": "SiH₃", "length_ang": 2.337, "bond_order": 0.97, "charge": 0.38, "angle_from_the_leaving_atom": 120}, {"atoms": "Si2–Si3", "group": "SiH₃", "length_ang": 2.456, "bond_order": 0.82, "charge": 0.2, "angle_from_the_leaving_atom": 91}, {"atoms": "Si2–Si4", "group": "SiH₃", "length_ang": 2.338, "bond_order": 0.97, "charge": 0.38, "angle_from_the_leaving_atom": 120}, {"atoms": "Si2–F6", "group": "F", "length_ang": 2.047, "bond_order": 0.19, "charge": -0.7, "hydrogen_bonds_accepted": 1, "angle_from_the_leaving_atom": 88}], "other_changing_bonds": [{"atoms": "F6–H25", "length_ang": 1.526, "bond_order": 0.15}, {"atoms": "F7–H23", "length_ang": 1.093, "bond_order": 0.46}, {"atoms": "O8–H23", "length_ang": 1.268, "bond_order": 0.37}]}, {"point": "intermediate 1", "what": "an adduct", "molecules": "Si₅H₁₂F⁻ + HF + 3 H₂O", "free_energy_at_25_C_kJ_per_mol": {"ωB97M-V": 80.7, "PBE0-D3(BJ)": 83.7, "r²SCAN-D4": 76.7, "LC-ωPBE-D3(BJ)": 91.9, "ωB97M-V in C-PCM": 78.1}, "energy_without_thermal_terms_by_ωB97M-V_kJ_per_mol": 10.2, "centre": "Si2", "centre's_charge": 0.14, "centre's_neighbours": [{"atoms": "Si2–Si5", "group": "SiH₃, which leaves", "length_ang": 2.339, "bond_order": 0.97, "charge": 0.39}, {"atoms": "Si2–Si1", "group": "SiH₃", "length_ang": 2.338, "bond_order": 0.97, "charge": 0.38, "angle_from_the_leaving_atom": 120}, {"atoms": "Si2–Si3", "group": "SiH₃", "length_ang": 2.472, "bond_order": 0.8, "charge": 0.18, "angle_from_the_leaving_atom": 90}, {"atoms": "Si2–Si4", "group": "SiH₃", "length_ang": 2.34, "bond_order": 0.97, "charge": 0.38, "angle_from_the_leaving_atom": 120}, {"atoms": "Si2–F6", "group": "F", "length_ang": 1.995, "bond_order": 0.21, "charge": -0.69, "hydrogen_bonds_accepted": 1, "angle_from_the_leaving_atom": 89}]}, {"point": "saddle 2", "what": "Between the two ends of its descents, Si2–Si5 breaks and H23 moves from F7 to Si5.", "unstable_mode_per_cm": "62i", "that_mode_mostly_changes": ["Si2–Si5", "Si5–H23"], "free_energy_at_25_C_kJ_per_mol": {"ωB97M-V": 139.7, "PBE0-D3(BJ)": 151.3, "r²SCAN-D4": 143.1, "LC-ωPBE-D3(BJ)": 161.3, "ωB97M-V in C-PCM": 141.4}, "energy_without_thermal_terms_by_ωB97M-V_kJ_per_mol": 73.2, "centre": "Si2", "centre's_charge": 0.46, "centre's_neighbours": [{"atoms": "Si2–Si5", "group": "SiH₃, which leaves", "length_ang": 3.388, "bond_order": 0.14, "charge": -0.1}, {"atoms": "Si2–Si1", "group": "SiH₃", "length_ang": 2.363, "bond_order": 0.97, "charge": 0.39, "angle_from_the_leaving_atom": 75}, {"atoms": "Si2–Si3", "group": "SiH₃", "length_ang": 2.351, "bond_order": 0.97, "charge": 0.38, "angle_from_the_leaving_atom": 78}, {"atoms": "Si2–Si4", "group": "SiH₃", "length_ang": 2.353, "bond_order": 0.97, "charge": 0.4, "angle_from_the_leaving_atom": 87}, {"atoms": "Si2–F6", "group": "F", "length_ang": 1.704, "bond_order": 0.51, "charge": -0.6, "hydrogen_bonds_accepted": 1, "angle_from_the_leaving_atom": 174}], "other_changing_bonds": [{"atoms": "Si5–H23", "length_ang": 1.99, "bond_order": 0.35}, {"atoms": "F7–H23", "length_ang": 1.051, "bond_order": 0.5}]}, {"point": "the products' complex", "molecules": "Si₄H₉F₂⁻ + SiH₄ + 3 H₂O", "free_energy_at_25_C_kJ_per_mol": {"ωB97M-V": -24.9, "PBE0-D3(BJ)": 13.4, "r²SCAN-D4": -6.9, "LC-ωPBE-D3(BJ)": 0.5, "ωB97M-V in C-PCM": -23.8}, "energy_without_thermal_terms_by_ωB97M-V_kJ_per_mol": -89.8, "centre": "Si2", "centre's_charge": 0.6, "centre's_neighbours": [{"atoms": "Si2–Si5", "group": "SiH₄, which leaves", "length_ang": 4.162, "bond_order": 0, "charge": 0.58}, {"atoms": "Si2–Si1", "group": "SiH₃", "length_ang": 2.345, "bond_order": 0.96, "charge": 0.38}, {"atoms": "Si2–Si3", "group": "SiH₃", "length_ang": 2.345, "bond_order": 0.96, "charge": 0.36}, {"atoms": "Si2–Si4", "group": "SiH₃", "length_ang": 2.344, "bond_order": 0.96, "charge": 0.37}, {"atoms": "Si2–F6", "group": "F", "length_ang": 1.735, "bond_order": 0.46, "charge": -0.65, "hydrogen_bonds_accepted": 0}, {"atoms": "Si2–F7", "group": "F", "length_ang": 2.041, "bond_order": 0.25, "charge": -0.65, "hydrogen_bonds_accepted": 2}]}], "barrier": {"at_25_C_kJ_per_mol": {"ωB97M-V": 139.7, "PBE0-D3(BJ)": 151.3, "r²SCAN-D4": 143.1, "LC-ωPBE-D3(BJ)": 161.3, "ωB97M-V in C-PCM": 141.4}, "range_over_the_methods_kJ_per_mol": 21.6, "that_range_as_percent_of_ωB97M-V's_barrier": 15, "by_ωB97M-V_it_runs": "from the separate reactants to saddle 2", "its_parts_by_ωB97M-V_kJ_per_mol": {"energy_in_a_vacuum": 35.6, "the_continuum": 37.6, "zero_point_energy": 2.8, "thermal_enthalpy": -3.7, "minus_T_times_entropy": 67.4}, "the_same_rise_by_the_structures'_B3LYP-D4_kJ_per_mol": 164.0}, "rates": [{"celsius": 25, "barrier_by_ωB97M-V_kJ_per_mol": 139.7, "log10_of_the_rate_per_second_with_1_mol_per_L_of_etchant": {"ωB97M-V": -11.7, "PBE0-D3(BJ)": -13.7, "r²SCAN-D4": -12.3, "LC-ωPBE-D3(BJ)": -15.5, "ωB97M-V in C-PCM": -12.0}, "log10_of_the_dilute_rate_constant_from_the_separate_reactants_by_ωB97M-V_L_per_mol_s": -11.7}, {"celsius": 80, "barrier_by_ωB97M-V_kJ_per_mol": 150.9, "log10_of_the_rate_per_second_with_1_mol_per_L_of_etchant": {"ωB97M-V": -9.5, "PBE0-D3(BJ)": -11.2, "r²SCAN-D4": -10.0, "LC-ωPBE-D3(BJ)": -12.7, "ωB97M-V in C-PCM": -9.7}}], "another_path": {"mechanism": "associative: the centre takes a new group, and the bond breaks afterwards", "points": ["the reactants' complex", "saddle 1", "intermediate 1", {"point": "saddle 3", "what": "Between the two ends of its descents, Si2–Si5 breaks.", "unstable_mode_per_cm": "49i", "that_mode_mostly_changes": ["Si2–Si5"], "free_energy_at_25_C_kJ_per_mol": {"ωB97M-V": 139.5, "PBE0-D3(BJ)": 148.1, "r²SCAN-D4": 142.4, "LC-ωPBE-D3(BJ)": 160.2, "ωB97M-V in C-PCM": 140.8}, "energy_without_thermal_terms_by_ωB97M-V_kJ_per_mol": 67.9, "centre": "Si2", "centre's_charge": 0.41, "centre's_neighbours": [{"atoms": "Si2–Si5", "group": "SiH₃, which leaves", "length_ang": 3.127, "bond_order": 0.27, "charge": -0.1}, {"atoms": "Si2–Si1", "group": "SiH₃", "length_ang": 2.355, "bond_order": 0.96, "charge": 0.39, "angle_from_the_leaving_atom": 76}, {"atoms": "Si2–Si3", "group": "SiH₃", "length_ang": 2.34, "bond_order": 0.98, "charge": 0.38, "angle_from_the_leaving_atom": 78}, {"atoms": "Si2–Si4", "group": "SiH₃", "length_ang": 2.352, "bond_order": 0.97, "charge": 0.39, "angle_from_the_leaving_atom": 92}, {"atoms": "Si2–F6", "group": "F", "length_ang": 1.733, "bond_order": 0.45, "charge": -0.61, "hydrogen_bonds_accepted": 1, "angle_from_the_leaving_atom": 171}]}, {"point": "intermediate 2", "what": "an intermediate with the bond broken and a new group on the centre", "molecules": "Si₄H₉F + SiH₃⁻ + HF + 3 H₂O", "free_energy_at_25_C_kJ_per_mol": {"ωB97M-V": 129.6, "PBE0-D3(BJ)": 135.4, "r²SCAN-D4": 132.4, "LC-ωPBE-D3(BJ)": 152.4, "ωB97M-V in C-PCM": 128.1}, "energy_without_thermal_terms_by_ωB97M-V_kJ_per_mol": 65.1, "centre": "Si2", "centre's_charge": 0.51, "centre's_neighbours": [{"atoms": "Si2–Si5", "group": "SiH₃, which leaves", "length_ang": 3.745, "bond_order": 0.06, "charge": -0.19}, {"atoms": "Si2–Si1", "group": "SiH₃", "length_ang": 2.351, "bond_order": 0.97, "charge": 0.39, "angle_from_the_leaving_atom": 77}, {"atoms": "Si2–Si3", "group": "SiH₃", "length_ang": 2.352, "bond_order": 0.96, "charge": 0.37, "angle_from_the_leaving_atom": 75}, {"atoms": "Si2–Si4", "group": "SiH₃", "length_ang": 2.351, "bond_order": 0.97, "charge": 0.39, "angle_from_the_leaving_atom": 75}, {"atoms": "Si2–F6", "group": "F", "length_ang": 1.679, "bond_order": 0.53, "charge": -0.62, "hydrogen_bonds_accepted": 0, "angle_from_the_leaving_atom": 179}]}, {"point": "saddle 4", "what": "Between the two ends of its descents, H23 moves from F7 to O8 and H24 moves from O8 to Si5.", "unstable_mode_per_cm": "819i", "that_mode_mostly_changes": ["Si5–H24", "O8–H24"], "free_energy_at_25_C_kJ_per_mol": {"ωB97M-V": 145.0, "PBE0-D3(BJ)": 147.5, "r²SCAN-D4": 138.6, "LC-ωPBE-D3(BJ)": 161.4, "ωB97M-V in C-PCM": 142.5}, "energy_without_thermal_terms_by_ωB97M-V_kJ_per_mol": 85.1, "centre": "Si2", "centre's_charge": 0.52, "centre's_neighbours": [{"atoms": "Si2–Si5", "group": "SiH₃, which leaves", "length_ang": 3.794, "bond_order": 0.04, "charge": -0.03}, {"atoms": "Si2–Si1", "group": "SiH₃", "length_ang": 2.356, "bond_order": 0.97, "charge": 0.38, "angle_from_the_leaving_atom": 75}, {"atoms": "Si2–Si3", "group": "SiH₃", "length_ang": 2.355, "bond_order": 0.96, "charge": 0.38, "angle_from_the_leaving_atom": 78}, {"atoms": "Si2–Si4", "group": "SiH₃", "length_ang": 2.355, "bond_order": 0.96, "charge": 0.38, "angle_from_the_leaving_atom": 75}, {"atoms": "Si2–F6", "group": "F", "length_ang": 1.673, "bond_order": 0.55, "charge": -0.61, "hydrogen_bonds_accepted": 0, "angle_from_the_leaving_atom": 177}], "other_changing_bonds": [{"atoms": "Si5–H24", "length_ang": 1.933, "bond_order": 0.45}, {"atoms": "F7–H23", "length_ang": 1.334, "bond_order": 0.26}, {"atoms": "O8–H23", "length_ang": 1.075, "bond_order": 0.58}, {"atoms": "O8–H24", "length_ang": 1.158, "bond_order": 0.47}]}, "the products' complex"], "barrier_at_25_C_kJ_per_mol": {"ωB97M-V": 145.0, "PBE0-D3(BJ)": 148.1, "r²SCAN-D4": 142.4, "LC-ωPBE-D3(BJ)": 161.4, "ωB97M-V in C-PCM": 142.5}}, "net_reaction": {"about": "That bond's reaction with the neutral reagent, between separate molecules in the continuum with no explicit water, each at 1 mol/L but for water, which is pure. Against eight measured equilibria, ωB97M-V's net reactions are 28 kJ/mol (109%) too favourable for the four in which HF replaces a borate's OH, and 6 (47%) off on average for the rest. Against the NBS tables (Wagman et al., J. Phys. Chem. Ref. Data 11, Suppl. 2, 1982), ωB97M-V in SMD hydrates a lone HF 14 kJ/mol (43%) too weakly, and a water 4 kJ/mol (16%) too strongly, which by itself makes the side with HF too high.", "smiles": "F + [SiH3][Si]([SiH3])([SiH3])[SiH3] >> F[Si]([SiH3])([SiH3])[SiH3] + [SiH4]", "free_energy_at_25_C_kJ_per_mol": {"ωB97M-V": -78.7, "PBE0-D3(BJ)": -54.5, "r²SCAN-D4": -71.6, "LC-ωPBE-D3(BJ)": -61.7, "CCSD(T)": -69.8, "ωB97M-V in C-PCM": -79.9}, "energy_without_thermal_terms_by_ωB97M-V_kJ_per_mol": -68.6}, "other_saddles_or_held_points": {"about": "These are the structures' own B3LYP-D4 energies, with no thermal terms, above the reactants' complex. None is on the paths above.", "list": [{"between": ["the reactants' complex", "an adduct"], "is_a_saddle": true, "energy_kJ_per_mol": 97.6, "changing_bonds_ang": ["Si–O 2.19", "F–H 1.02", "O–H 1.51", "O–H 1.40", "O–H 1.04"]}, {"between": ["the reactants' complex", "intermediate 2"], "is_a_saddle": true, "energy_kJ_per_mol": 130.2, "changing_bonds_ang": ["Si–Si 3.33"]}, {"between": ["an adduct", "a side reaction's product"], "is_a_saddle": true, "energy_kJ_per_mol": 133.7, "changing_bonds_ang": ["Si–Si 2.91"]}]}, "starts_in_the_search": 7986, "series": ["Si–SiH₃, with H or SiH₃ on the centre, in which what changes is the number of SiH₃ groups on the centre", "Si–SiH₃, with OH or SiH₃ on the centre, in which what changes is the number of SiH₃ groups on the centre", "Si–SiH₃, with F or SiH₃ on the centre, in which what changes is the number of SiH₃ groups on the centre", "Si–SiH₃, with SiH₃ or OSiH₃ on the centre, in which what changes is the number of OSiH₃ groups on the centre", "Si(SiH₃)₃–SiH₃ with each etchant"], "structures_ang": {"the separate cluster": ["Si -1.645 -0.179 1.660", "Si 0.002 0.001 0.002", "Si -0.176 2.089 -1.051", "Si 2.125 -0.210 0.975", "Si -0.302 -1.699 -1.583", "H -1.563 -1.501 2.335", "H -2.999 -0.040 1.061", "H -1.471 0.885 2.684", "H 0.858 2.225 -2.111", "H 0.011 3.185 -0.065", "H -1.516 2.241 -1.677", "H 2.344 0.861 1.983", "H 2.256 -1.527 1.652", "H 3.184 -0.105 -0.063", "H -1.643 -1.584 -2.216", "H 0.732 -1.605 -2.648", "H -0.197 -3.035 -0.939"], "the reactants' complex": ["Si 0.944 2.646 -0.143", "Si 1.595 0.641 0.886", "Si -0.196 -0.793 1.370", "Si 3.104 -0.470 -0.522", "Si 2.683 1.164 2.896", "F -1.754 -2.611 -2.728", "F -3.371 -2.974 -1.158", "O -4.013 -0.803 0.234", "O -0.724 -0.156 -2.699", "O -2.398 1.206 -0.894", "H 0.486 2.422 -1.537", "H -0.140 3.310 0.625", "H 2.116 3.563 -0.182", "H -1.288 -0.066 2.067", "H 0.293 -1.871 2.274", "H -0.736 -1.428 0.144", "H 3.565 -1.743 0.094", "H 2.441 -0.789 -1.817", "H 4.292 0.379 -0.799", "H 3.851 2.048 2.642", "H 1.759 1.865 3.827", "H 3.167 -0.075 3.562", "H -3.772 -1.632 -0.248", "H -1.785 0.734 -1.500", "H -3.727 -0.954 1.147", "H -1.071 -1.081 -2.712", "H 0.191 -0.236 -2.392", "H -2.560 -2.795 -1.944", "H -2.950 0.499 -0.495"], "saddle 1": ["Si 0.922 2.212 -0.809", "Si -0.309 1.190 0.895", "Si -2.318 2.473 0.301", "Si -1.427 -0.825 0.497", "Si -0.289 2.102 3.048", "F 1.354 0.122 1.429", "F 1.881 -3.696 0.174", "O 2.378 -1.436 -0.290", "O 0.948 -1.287 -2.587", "O 0.113 -3.819 -1.895", "H 2.298 1.687 -1.024", "H 0.194 2.086 -2.105", "H 1.046 3.671 -0.529", "H -2.067 3.927 0.033", "H -3.370 2.471 1.370", "H -3.036 1.988 -0.924", "H -1.731 -0.953 -0.956", "H -0.713 -2.063 0.912", "H -2.740 -0.814 1.205", "H 0.990 1.961 3.797", "H -0.612 3.558 3.001", "H -1.354 1.459 3.871", "H 2.120 -2.645 -0.008", "H 1.880 -1.256 -1.132", "H 1.981 -0.820 0.405", "H 0.563 -2.187 -2.443", "H 0.189 -0.684 -2.581", "H 0.373 -4.516 -2.516", "H 0.735 -3.906 -1.137"], "intermediate 1": ["Si 0.917 2.209 -0.808", "Si -0.278 1.168 0.912", "Si -2.304 2.449 0.308", "Si -1.423 -0.832 0.509", "Si -0.296 2.114 3.050", "F 1.348 0.134 1.429", "F 1.884 -3.699 0.167", "O 2.392 -1.437 -0.297", "O 0.957 -1.278 -2.587", "O 0.100 -3.804 -1.900", "H 2.302 1.708 -1.034", "H 0.183 2.062 -2.099", "H 1.019 3.671 -0.540", "H -2.067 3.904 0.028", "H -3.362 2.454 1.373", "H -3.024 1.956 -0.914", "H -1.736 -0.952 -0.943", "H -0.719 -2.080 0.912", "H -2.731 -0.816 1.225", "H 0.949 1.934 3.849", "H -0.555 3.581 2.968", "H -1.414 1.532 3.847", "H 2.125 -2.658 -0.011", "H 1.892 -1.256 -1.137", "H 1.998 -0.824 0.395", "H 0.562 -2.173 -2.444", "H 0.205 -0.666 -2.583", "H 0.352 -4.499 -2.527", "H 0.724 -3.902 -1.146"], "saddle 2": ["Si -1.188 2.951 0.969", "Si -0.248 1.026 -0.027", "Si 1.693 0.257 1.054", "Si -1.865 -0.363 -1.026", "Si -1.463 -0.031 2.953", "F 0.407 1.723 -1.437", "F -0.803 -2.373 1.182", "O 1.014 -3.448 -0.663", "O 2.494 -1.619 -2.143", "O 1.052 0.179 -3.652", "H -0.655 4.120 0.213", "H -2.669 2.968 0.849", "H -0.812 3.120 2.394", "H 1.739 -1.205 1.275", "H 1.855 0.955 2.354", "H 2.862 0.628 0.202", "H -2.419 0.444 -2.152", "H -2.988 -0.716 -0.128", "H -1.274 -1.591 -1.611", "H -0.563 0.717 3.902", "H -2.151 -0.987 3.906", "H -2.574 0.966 2.741", "H -0.914 -1.447 1.667", "H 0.427 -2.975 -0.044", "H 1.501 -2.746 -1.150", "H 1.996 -0.967 -2.692", "H 3.123 -1.086 -1.633", "H 1.591 0.639 -4.313", "H 0.831 0.859 -2.988"], "the products' complex": ["Si -1.833 0.302 -2.464", "Si -0.177 0.845 -0.894", "Si 1.585 -0.673 -0.601", "Si -0.787 2.249 0.881", "Si 3.176 3.225 -0.250", "F 0.673 2.018 -1.848", "F -1.171 -0.530 0.240", "O -0.993 -4.057 2.180", "O -1.710 -3.077 -0.281", "O -0.689 -1.305 2.810", "H -3.196 0.507 -1.901", "H -1.738 -1.130 -2.864", "H -1.745 1.111 -3.714", "H 1.944 -0.809 0.837", "H 1.193 -2.029 -1.081", "H 2.827 -0.293 -1.332", "H -0.385 3.670 0.680", "H -0.171 1.795 2.158", "H -2.263 2.235 1.080", "H 2.263 4.340 -0.592", "H 3.682 2.577 -1.483", "H 4.330 3.767 0.514", "H -0.844 -0.964 1.902", "H -1.276 -3.794 1.268", "H -1.779 -4.460 2.579", "H -1.107 -3.357 -0.986", "H -1.506 -2.119 -0.142", "H -0.779 -2.277 2.707", "H 2.475 2.232 0.597"], "saddle 3": ["Si -1.160 3.054 0.895", "Si -0.282 1.056 0.010", "Si 1.751 0.314 0.899", "Si -1.942 -0.333 -0.912", "Si -1.105 0.275 2.925", "F 0.284 1.709 -1.491", "F -0.785 -2.282 1.303", "O 0.911 -3.526 -0.638", "O 2.444 -1.819 -2.199", "O 1.025 0.086 -3.591", "H -2.412 2.862 1.669", "H -0.171 3.761 1.749", "H -1.479 3.944 -0.258", "H 2.005 0.980 2.204", "H 2.879 0.679 -0.010", "H 1.800 -1.154 1.099", "H -3.035 -0.679 0.029", "H -1.376 -1.578 -1.490", "H -2.544 0.439 -2.038", "H -0.593 1.612 3.387", "H -0.672 -0.591 4.087", "H -2.585 0.406 3.179", "H -0.779 -1.332 1.626", "H 0.388 -3.000 -0.008", "H 1.432 -2.869 -1.154", "H 1.935 -1.132 -2.694", "H 3.126 -1.327 -1.718", "H 0.738 0.726 -2.909", "H 0.202 -0.281 -3.948"], "intermediate 2": ["Si -2.514 0.157 -2.791", "Si -2.292 -0.886 -0.696", "Si -0.097 -1.570 -0.198", "Si -3.360 0.235 1.074", "Si -0.336 2.279 -0.268", "F -3.158 -2.315 -0.853", "F 2.457 0.310 2.977", "O 3.777 -0.335 -0.521", "O 3.453 -1.922 1.717", "O 2.658 1.623 1.005", "H -1.189 0.399 -3.418", "H -3.293 -0.726 -3.706", "H -3.239 1.449 -2.682", "H -0.019 -3.058 -0.186", "H 0.327 -1.079 1.137", "H 0.863 -1.072 -1.217", "H -4.090 1.436 0.593", "H -2.390 0.649 2.120", "H -4.355 -0.676 1.711", "H -1.109 0.954 -0.477", "H -1.499 3.017 0.383", "H -0.566 2.796 -1.683", "H 2.520 0.921 2.108", "H 3.669 -1.006 0.198", "H 3.158 -0.611 -1.215", "H 3.046 -1.216 2.265", "H 2.770 -2.606 1.641", "H 1.749 1.863 0.630", "H 3.059 0.988 0.352"], "saddle 4": ["Si 1.708 -0.902 -0.413", "Si -0.180 -2.156 -1.054", "Si -0.693 -1.975 -3.345", "Si -2.068 -1.973 0.341", "Si -1.284 1.462 -1.346", "F 0.355 -3.729 -0.859", "F 1.495 3.592 1.399", "O -0.643 2.490 1.496", "O 0.302 0.363 2.874", "O 2.703 1.651 2.629", "H 2.233 -1.426 0.876", "H 2.769 -1.077 -1.442", "H 1.423 0.545 -0.266", "H -2.131 -1.670 -3.556", "H 0.124 -0.919 -3.996", "H -0.390 -3.270 -4.020", "H -3.294 -1.770 -0.475", "H -1.946 -0.848 1.300", "H -2.233 -3.233 1.120", "H -1.128 -0.058 -1.396", "H -0.344 1.813 -2.479", "H -2.615 1.573 -2.062", "H 0.294 3.012 1.430", "H -0.919 2.137 0.428", "H -0.426 1.664 2.015", "H 0.047 0.336 3.809", "H 1.222 0.736 2.863", "H 3.302 1.210 2.009", "H 2.315 2.420 2.121"]}, "run_times": ["search by a learned potential (OrbMol-v2) plus a model of solvation (29 atoms): 1,215 s on 32 vCPUs (AMD EPYC).", "convergence of saddles, with the descents to their ends, by B3LYP-D4 in C-PCM water, in PySCF, 7 runs (29 atoms): 406 to 1,489 s each on 8 vCPUs (AMD EPYC, Intel Xeon).", "relaxation of the lowest candidates by B3LYP-D4 in C-PCM water, in PySCF, 5 runs (17 to 29 atoms): 21 to 659 s each on 8 vCPUs (AMD EPYC, Intel Xeon).", "vibrations by B3LYP-D4 in C-PCM water, in PySCF, 8 runs (29 atoms): 470 to 825 s each on 32 vCPUs (AMD EPYC, Intel Xeon).", "search by a learned potential (OrbMol-v2) plus a model of solvation, 3 runs (12 to 17 atoms): 19 to 333 s each on 16 vCPUs (AMD EPYC).", "vibrations by B3LYP-D4 in C-PCM water, in PySCF, 2 runs (14 to 17 atoms): 146 to 277 s each on 16 vCPUs (AMD EPYC).", "relaxation of the lowest candidates by B3LYP-D4 in C-PCM water, in PySCF, 4 runs (2 to 14 atoms): 12 to 105 s each on 4 vCPUs (AMD EPYC).", "vibrations by B3LYP-D4 in C-PCM water, in PySCF, 3 runs (2 to 12 atoms): 7 to 189 s each on 4 vCPUs (AMD EPYC).", "search by a learned potential (OrbMol-v2) plus a model of solvation, 2 runs (2 to 5 atoms): 11 to 16 s each on 4 vCPUs (AMD EPYC).", "def2-TZVPD single points in PySCF, in four functionals in SMD water, and in ωB97M-V also in C-PCM and a vacuum, 13 runs (2 to 29 atoms): 11 to 1,190 s each on 4 vCPUs (AMD EPYC, Intel Xeon)."]}